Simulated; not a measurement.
{"material": "amorphous SiO₂/largely crystalline HfO₂ with an oxide layer of 75% Sc and 25% Bi", "family": "dipole layers between amorphous silica and largely crystalline hafnia", "design": {"dopant": "Bi", "codopant": "Sc", "share": 75}, "added_cations_1e14_per_cm2": {"Bi": 1.81, "Sc": 5.44}, "method": "Learned potentials made this structure. NEP89 quenched the two films, and PET-MAD relaxed them, and then, with every mass set to 25 u, melted the middle of the stack at 5000 K, held it at 3200 K for 4.5 ps, cooled it to 1400 K in 9 ps and then to 100 K, and relaxed it. r²SCAN at 500 eV (PAW, Γ point, dipole correction) then relaxed it for up to 12 steps, towards 0.12 eV/Å. Atoms tagged 0 stayed where the potentials put them, and those tagged 2 moved as one body. The undoped stacks' and crystalline oxides' values were calculated beforehand in the DFT code, with the same PAW files. A threshold shift is the vacuum step of a blank, which is the same stack with a layer of HfO₂, less this stack's.", "check_against_measurements": "This method missed its check: for six elements, differences between mean shifts were 0.32 V off, where 0.25 was allowed and predicting no change gives 0.44. That supports a large change's direction, and not its size. The other quantities are unchecked. No measured shift was compared for Bi. Measured with Sc alone, in other stacks: −0.05 V for a whole film of its oxide, with fixed charge taken out (Adachi et al., ECS Transactions 11(4), 157, 2007).", "limits": "There is no silicon channel, gate metal or fixed charge, and the layer was put at the interface by hand. The potentials have no explicit long-range electrostatics. PET-MAD's energies favour large dipoles more than r²SCAN's do, so it probably exaggerates differences between layers. The slab's free faces can set its gap. The melt's height is fixed by an assumed volume for each oxide, which the added thickness mostly repeats.", "note": "This is one small glass. Its step scatters from glass to glass by 0.6 to 1.2 V, depending on the layer, so only the mean of many is a prediction. A state's shares are as the DFT code divides it among the atoms, and another division would give other shares.", "zero_of_the_shifts": "The blank only adds HfO₂ to HfO₂, which should shift nothing, yet its vacuum step lies 0.26 ± 0.05 V from that of the stack with no layer, for an unknown cause. So the zero of these shifts is unsure by about that much, and those from the blank were mostly more negative than the measured ones.", "threshold_shift_of_all_cells_V": {"mean": -0.292, "standard_error": 0.066, "cells": 126, "mean_from_the_stack_with_no_layer": -0.022}, "r2SCAN": {"vacuum_step_hafnia_less_silica_eV": -0.618, "slab_gap_eV": 3.402, "highest_filled_state_shares": {"O": 0.93, "Si": 0.0, "Hf": 0.04, "Sc": 0.03, "Bi": 0.0}, "lowest_empty_state_shares": {"O": 0.46, "Si": 0.02, "Hf": 0.04, "Sc": 0.03, "Bi": 0.45}, "threshold_shift_V": -0.15, "largest_force_left_eV_per_angstrom": 0.109, "dopants": {"Bi": {"effective_coordination_number": 4.94, "oxygen_bond_angstrom": 2.33, "share_of_its_oxygens_on_Si": 0.6, "share_of_its_oxygens_on_Hf": 0.5}, "Sc": {"effective_coordination_number": 4.83, "oxygen_bond_angstrom": 2.043, "share_of_its_oxygens_on_Si": 0.43, "share_of_its_oxygens_on_Hf": 0.48}}, "Si_O_Si_bridges": 41, "oxygens_on_one_Si": 14, "O_O_bonds": 0}, "structure_from_the_learned_potentials": {"cell_angstrom": [10.5, 10.5, 29.0], "elements": "O Si Si O O Si Si O O Si O O O O O O Si Si O O O O O Si O O O O O Si O O Si Si Si O O O O O Si O Si O O Si O Si O O O O O O Si Si Si O Si O Si O O O O O Si Si Si O O O O O Hf O O O O O Hf O Hf O Hf O O O O Hf O O O O O Hf O Hf Hf O Hf O O Hf Hf O O O O Hf O O Hf O O Hf Hf O Hf Hf O Hf Hf O O O Hf O O O O Hf O Hf O O Hf Hf O O O O O O O O O Sc O O Bi O O Sc Sc O O O Bi Sc O O Sc Sc", "tags": "10001001011011011111001100001111101001110010110010011001110010110010011122221221212122121122222112222121121211221221121211111121211221122211111111111111111111111111", "positions_angstrom": [[1.454, 2.421, 11.028], [0.858, 0.258, 6.629], [0.683, 7.931, 6.281], [0.767, 7.976, 7.911], [7.72, 3.84, 13.069], [5.648, 7.048, 6.536], [1.409, 3.101, 6.694], [4.732, 5.985, 12.95], [6.904, 7.275, 5.483], [1.373, 2.944, 12.633], [3.425, 2.798, 17.917], [8.52, 2.298, 8.157], [7.74, 6.378, 15.324], [6.563, 1.574, 9.939], [2.857, 6.079, 8.001], [5.894, 8.237, 13.712], [1.424, 7.856, 14.084], [6.585, 2.847, 13.64], [8.89, 7.932, 11.196], [2.166, 8.713, 9.982], [10.346, 3.455, 6.436], [1.143, 9.414, 5.747], [7.127, 1.377, 13.72], [9.345, 9.466, 11.38], [4.306, 6.373, 5.88], [8.108, 4.556, 6.935], [7.948, 8.412, 7.568], [8.141, 2.042, 5.683], [5.597, 0.041, 11.917], [7.695, 2.626, 9.531], [8.989, 5.441, 11.618], [1.908, 7.939, 12.538], [5.447, 7.347, 12.454], [8.178, 8.204, 5.947], [6.587, 0.126, 10.695], [1.36, 10.481, 8.152], [1.685, 6.778, 5.753], [3.3, 4.072, 9.855], [6.306, 9.477, 9.548], [1.408, 9.337, 14.806], [8.206, 0.493, 6.237], [6.148, 6.028, 7.684], [8.973, 3.898, 12.04], [6.993, 0.261, 7.332], [2.351, 6.849, 14.96], [2.845, 7.954, 11.23], [1.627, 2.932, 8.281], [8.802, 3.104, 6.76], [10.288, 9.649, 10.045], [5.395, 8.51, 7.265], [6.852, 3.969, 9.186], [8.738, 2.945, 10.737], [3.056, 6.395, 10.689], [9.749, 0.4, 6.751], [2.838, 5.842, 6.407], [1.743, 3.38, 9.793], [8.128, 6.581, 10.863], [6.598, 6.777, 11.4], [6.639, 9.308, 8.0], [1.596, 1.596, 6.061], [3.257, 6.744, 16.315], [2.412, 4.269, 6.121], [4.363, 8.266, 11.611], [8.129, 10.476, 11.12], [9.667, 7.594, 5.758], [8.064, 9.692, 5.242], [2.533, 5.537, 9.457], [0.899, 9.18, 9.002], [7.376, 5.182, 8.252], [8.181, 6.161, 9.276], [9.868, 9.787, 12.862], [1.054, 4.896, 9.744], [4.57, 6.51, 21.946], [4.24, 8.26, 23.757], [3.092, 10.01, 23.331], [7.049, 4.76, 23.711], [5.818, 4.691, 20.117], [9.494, 8.263, 23.754], [7.092, 10.014, 21.752], [5.114, 3.046, 12.84], [0.428, 1.26, 22.225], [2.319, 7.056, 17.635], [5.685, 4.76, 22.233], [7.51, 9.6, 15.067], [3.095, 3.01, 23.329], [1.797, 4.766, 23.707], [8.301, 4.966, 19.629], [7.098, 6.504, 21.75], [9.301, 4.524, 16.451], [7.176, 9.767, 19.618], [4.568, 3.01, 21.938], [4.566, 10.013, 21.947], [9.819, 6.514, 21.942], [1.796, 1.26, 23.697], [9.493, 4.766, 23.758], [2.087, 10.092, 19.622], [5.885, 8.296, 20.168], [8.348, 6.511, 23.334], [5.683, 1.263, 22.236], [9.491, 1.256, 23.753], [8.346, 3.012, 23.34], [4.578, 6.559, 18.869], [1.842, 3.014, 21.745], [2.024, 2.988, 19.578], [4.615, 4.566, 18.195], [7.098, 3.011, 21.753], [3.288, 1.275, 20.016], [9.818, 3.014, 21.949], [0.667, 1.258, 20.0], [10.098, 1.224, 17.976], [9.812, 10.011, 21.936], [7.052, 8.26, 23.703], [9.873, 4.506, 18.462], [1.842, 10.008, 21.744], [1.847, 6.51, 21.745], [7.173, 3.196, 19.687], [6.851, 6.554, 19.402], [4.237, 1.265, 23.757], [9.488, 9.707, 14.88], [3.095, 6.51, 23.332], [5.902, 10.246, 18.134], [4.701, 1.294, 18.58], [2.575, 6.724, 19.651], [3.358, 8.55, 19.843], [6.512, 5.325, 17.682], [10.128, 6.454, 17.958], [0.433, 4.765, 22.23], [10.392, 7.396, 14.235], [1.799, 8.262, 23.702], [8.409, 8.001, 19.751], [0.828, 10.007, 18.018], [8.346, 10.01, 23.333], [7.049, 1.265, 23.712], [9.922, 8.41, 18.503], [6.199, 1.272, 20.125], [4.239, 4.756, 23.752], [0.432, 8.264, 22.226], [5.681, 8.262, 22.233], [6.744, 7.919, 17.801], [8.856, 10.305, 18.705], [3.122, 4.719, 19.623], [8.741, 2.632, 18.58], [9.515, 8.45, 16.482], [3.386, 10.291, 17.835], [10.029, 0.778, 16.0], [10.345, 3.468, 12.783], [0.755, 2.953, 17.968], [6.601, 7.923, 15.766], [6.112, 3.394, 15.106], [2.481, 4.152, 12.703], [3.785, 2.985, 14.681], [4.27, 0.847, 14.951], [3.835, 5.226, 16.423], [5.886, 10.367, 13.846], [4.719, 8.535, 18.222], [1.895, 1.943, 13.776], [0.638, 4.603, 20.054], [4.467, 7.858, 16.252], [2.254, 0.389, 15.942], [4.16, 4.574, 11.83], [5.92, 2.884, 18.121], [0.836, 8.238, 20.001], [9.666, 6.498, 15.884], [7.359, 4.602, 16.11]]}, "structure_after_r2SCAN": {"cell_angstrom": [10.5, 10.5, 29.0], "elements": "O Si Si O O Si Si O O Si O O O O O O Si Si O O O O O Si O O O O O Si O O Si Si Si O O O O O Si O Si O O Si O Si O O O O O O Si Si Si O Si O Si O O O O O Si Si Si O O O O O Hf O O O O O Hf O Hf O Hf O O O O Hf O O O O O Hf O Hf Hf O Hf O O Hf Hf O O O O Hf O O Hf O O Hf Hf O Hf Hf O Hf Hf O O O Hf O O O O Hf O Hf O O Hf Hf O O O O O O O O O Sc O O Bi O O Sc Sc O O O Bi Sc O O Sc Sc", "tags": "10001001011011011111001100001111101001110010110010011001110010110010011122221221212122121122222112222121121211221221121211111121211221122211111111111111111111111111", "positions_angstrom": [[1.418, 2.39, 11.003], [0.858, 0.258, 6.629], [0.683, 7.931, 6.281], [0.767, 7.976, 7.911], [7.76, 3.864, 13.138], [5.648, 7.048, 6.536], [1.409, 3.101, 6.694], [4.815, 5.995, 12.793], [6.904, 7.275, 5.483], [1.376, 2.861, 12.628], [3.705, 2.616, 17.454], [8.52, 2.298, 8.157], [7.982, 6.291, 14.961], [6.604, 1.524, 9.921], [2.857, 6.079, 8.001], [6.031, 8.231, 13.463], [1.602, 7.814, 13.923], [6.552, 2.813, 13.478], [9.102, 7.824, 11.149], [2.198, 8.755, 9.923], [10.346, 3.455, 6.436], [1.143, 9.414, 5.747], [7.166, 1.373, 13.461], [9.367, 9.406, 11.317], [4.306, 6.373, 5.88], [8.108, 4.556, 6.935], [7.948, 8.412, 7.568], [8.141, 2.042, 5.683], [5.454, 0.072, 11.836], [7.69, 2.618, 9.528], [9.094, 5.342, 11.572], [2.224, 8.144, 12.481], [5.577, 7.304, 12.245], [8.178, 8.204, 5.947], [6.528, 0.088, 10.686], [1.36, 10.481, 8.152], [1.685, 6.778, 5.753], [3.256, 4.078, 9.845], [6.27, 9.462, 9.526], [1.512, 9.217, 14.755], [8.206, 0.493, 6.237], [6.148, 6.028, 7.684], [8.995, 3.828, 12.062], [6.993, 0.261, 7.332], [2.493, 6.73, 14.74], [2.989, 7.996, 11.094], [1.627, 2.932, 8.281], [8.802, 3.104, 6.76], [10.23, 9.683, 9.955], [5.395, 8.51, 7.265], [6.852, 3.969, 9.186], [8.695, 2.876, 10.778], [2.951, 6.392, 10.682], [9.749, 0.4, 6.751], [2.838, 5.842, 6.407], [1.709, 3.368, 9.792], [8.292, 6.506, 10.799], [6.758, 6.708, 11.275], [6.639, 9.308, 8.0], [1.596, 1.596, 6.061], [3.484, 6.623, 16.025], [2.412, 4.269, 6.121], [4.566, 8.163, 11.266], [8.014, 10.255, 11.21], [9.667, 7.594, 5.758], [8.064, 9.692, 5.242], [2.473, 5.534, 9.443], [0.899, 9.18, 9.002], [7.376, 5.182, 8.252], [8.301, 6.108, 9.209], [10.026, 9.801, 12.712], [1.002, 4.876, 9.714], [4.863, 6.32, 21.596], [4.533, 8.069, 23.407], [3.384, 9.82, 22.981], [7.342, 4.57, 23.361], [6.107, 4.514, 19.758], [9.786, 8.073, 23.404], [7.384, 9.823, 21.402], [5.135, 3.07, 12.674], [0.721, 1.07, 21.875], [2.618, 6.966, 17.372], [5.977, 4.569, 21.883], [7.676, 9.568, 14.835], [3.387, 2.819, 22.979], [2.09, 4.575, 23.357], [8.576, 4.799, 19.244], [7.39, 6.314, 21.4], [9.521, 4.392, 16.101], [7.434, 9.578, 19.266], [4.86, 2.82, 21.588], [4.859, 9.822, 21.597], [10.112, 6.323, 21.591], [2.088, 1.07, 23.347], [9.785, 4.575, 23.408], [2.38, 9.895, 19.293], [6.165, 8.11, 19.825], [8.64, 6.32, 22.984], [5.976, 1.072, 21.886], [9.783, 1.066, 23.403], [8.639, 2.821, 22.989], [4.864, 6.37, 18.541], [2.135, 2.824, 21.395], [2.304, 2.823, 19.222], [4.925, 4.397, 17.837], [7.391, 2.82, 21.403], [3.567, 1.126, 19.631], [10.111, 2.824, 21.599], [0.952, 1.078, 19.662], [10.344, 1.059, 17.747], [10.105, 9.82, 21.586], [7.344, 8.07, 23.353], [10.151, 4.349, 18.096], [2.135, 9.817, 21.394], [2.14, 6.319, 21.395], [7.45, 3.017, 19.352], [7.135, 6.368, 19.045], [4.53, 1.074, 23.407], [9.649, 9.639, 14.699], [3.387, 6.319, 22.982], [6.161, 10.06, 17.77], [4.987, 1.112, 18.204], [2.892, 6.534, 19.36], [3.657, 8.369, 19.558], [6.787, 5.156, 17.282], [10.462, 6.283, 17.587], [0.726, 4.574, 21.88], [10.589, 7.3, 13.905], [2.092, 8.072, 23.351], [8.686, 7.796, 19.388], [1.09, 9.821, 17.7], [8.639, 9.819, 22.983], [7.341, 1.074, 23.362], [10.209, 8.212, 18.188], [6.464, 1.074, 19.766], [4.532, 4.566, 23.402], [0.725, 8.073, 21.876], [5.973, 8.071, 21.883], [6.992, 7.752, 17.482], [9.138, 10.115, 18.436], [3.426, 4.511, 19.259], [9.025, 2.473, 18.276], [9.653, 8.286, 16.202], [3.632, 10.087, 17.525], [10.187, 0.696, 15.777], [10.334, 3.348, 12.817], [1.034, 2.783, 17.623], [6.854, 7.82, 15.471], [6.087, 3.278, 14.983], [2.422, 4.117, 12.698], [3.841, 2.93, 14.693], [4.426, 0.774, 14.84], [4.03, 5.092, 16.116], [5.975, 10.33, 13.722], [4.961, 8.348, 17.905], [1.932, 1.82, 13.703], [0.922, 4.422, 19.701], [4.721, 7.688, 15.929], [2.393, 0.314, 15.766], [4.082, 4.562, 11.796], [6.195, 2.706, 17.813], [1.128, 8.049, 19.675], [9.907, 6.367, 15.549], [7.611, 4.487, 15.653]]}, "run_times": ["melt and quench of 2 cells with the learned potential PET-MAD, 64 runs (164 atoms): 3,296 to 5,388 s each on 4 vCPUs (AMD EPYC).", "r²SCAN relaxation, 126 runs (164 atoms): 92 to 1,962 s each on 16 vCPUs (AMD EPYC, Intel Xeon).", "HSE06 single point, 4 runs (164 atoms): 405 to 858 s each on 16 vCPUs (AMD EPYC, Intel Xeon)."]}